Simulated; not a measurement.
{"formula": "HgGa4As4Se", "space_group": "R3m", "property": "surface energy and band edges", "of": {"face": "(1 0 -1 1)", "terminations": ["half a plane of Ga, with Se at 0.55 Å beneath it as cut", "half a plane of Ga, with As at 0.17 Å and Hg at 0.71 Å beneath it as cut"]}, "method": {"name": "r²SCAN+rVV10 on a slab", "program": "dft"}, "notes": ["The cut leaves half of one plane on each side, and a face that ends in a whole plane can have very different values.", "The cut breaks 7.4 Ga–As (2.45 to 2.46 Å) and 3.0 Hg–Se (2.68 Å) bonds per nm², for the two new faces together.", "The slab's two sides differ, so its energy and stress are their means, and any pair of numbers is in the order of the terminations.", "The slab is bare and stoichiometric. A learned potential (PET-OMat) chose its cut.", "The values leave out spin–orbit coupling.", "The remaining notes are on the crystal's structure and ground state.", "Without spin–orbit coupling, a narrow gap in r²SCAN+rVV10 of a compound of Sb, Te, Hg or Tl can be too wide as well as too narrow.", "With spin–orbit coupling a gap in r²SCAN+rVV10 is usually too narrow, so it needn't be nearer the real one than the gap without."], "caution": "Some of these results are doubtful; see the notes after them.", "values": {"mean_surface_energy_J_per_m2": null, "ionisation_energy_eV": null, "electron_affinity_eV": null}, "structure": {"cell": {"a": 4.026, "c": 50.365}, "sites": [["Hg", "3a", 0, 0, 0], ["Ga", "3a", 0, 0, 0.1949], ["Ga", "3a", 0, 0, 0.3992], ["Ga", "3a", 0, 0, 0.5925], ["Ga", "3a", 0, 0, 0.7971], ["As", "3a", 0, 0, 0.0503], ["As", "3a", 0, 0, 0.2436], ["As", "3a", 0, 0, 0.4479], ["As", "3a", 0, 0, 0.8457], ["Se", "3a", 0, 0, 0.6402]], "relaxed_in": "r²SCAN+rVV10", "starting_structure": "a calculated one, made by putting other elements into a structure from the Materials Project or the Crystallography Open Database and relaxing it with the learned potential PET-OMat", "slab": {"atoms": 100, "thickness_A": 17.4, "surface_cell": {"a": 8.05, "b": 16.95, "gamma": 96.8}}}, "ground_state": {"method": "r²SCAN+rVV10", "program": "dft", "energy_above_hull_meV_per_atom": 17, "magnetic_order": "none"}, "notes_on_the_results": {"notes": ["As cut, the slab seems to have an electric field inside, from a polar cut or from charge that passes between its sides, and it wasn't relaxed. Another termination of this face needn't have one. Such a field tilts a slab's levels, and makes its energy depend on its thickness. So its figures are unreliable, and none is given as a value."], "on_the_method": {"known_error": "None applies, since it gives no value."}}, "run_times": {"this_property": ["The learned potential PET-OMat, first guess at the structure, which DFT may not use (10 atoms): 8 s on 4 vCPUs (AMD EPYC).", "The learned potential PET-OMat, screening and relaxations of candidate slabs, 4 runs (at most 128 atoms): from 34 s (1 face) to 4.7 min (14 faces) on 16 vCPUs, summing to 7.8 min.", "r²SCAN+rVV10 relaxation in a fixed cell, 7 runs (cell with vacuum): from 41 s (20 atoms, 54 k-points, 4 steps) to 3.5 min (90 atoms, 8 k-points, 7 steps) on 16 vCPUs (AMD EPYC), summing to 15 min.", "r²SCAN+rVV10 single point, 27 runs: from 12 s (10 atoms, 119 k-points) to 8.9 min (100 atoms, 28 k-points, cell with vacuum) on 16 vCPUs (AMD EPYC), summing to 69 min.", "r²SCAN+rVV10 single point, 2 runs: 29 s (20 atoms, 15 k-points, cell with vacuum) and 60 s (10 atoms, 170 k-points) on 4 vCPUs (AMD EPYC).", "r²SCAN+rVV10 single point (180 atoms, 14 k-points, cell with vacuum): 11 min on 32 vCPUs (Intel Xeon).", "r²SCAN+rVV10 single point with band energies, 2 runs (90 atoms, cell with vacuum): 4.8 min (7 k-points, bands at 15 k-points) and 6.0 min (10 k-points, bands at 17 k-points) on 16 vCPUs (AMD EPYC).", "r²SCAN+rVV10 single point with band energies (10 atoms, 100 k-points, bands at 1 k-point): 16 s on 4 vCPUs (AMD EPYC).", "HSE06 single point, 4 runs: from 28 s (10 atoms, 100 k-points) to 5.7 min (60 atoms, 4 k-points, cell with vacuum) on 16 vCPUs (AMD EPYC), summing to 11 min.", "Together these used 36 vCPU-hours.", "These runs were for 7 cuts of its faces together."]}}